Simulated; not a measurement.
{"formula": "HgCdO2", "space_group": "R-3m", "property": "point defect", "of": {"defect": "interstitial H"}, "method": {"name": "r²SCAN supercell at one k-point, searched from several starting structures in PBEsol, corrected for its size, and set against HSE06's band edges", "program": "VASP 6.6.1, with our DFT code for the band edges and the permittivity, and pydefect 0.10.1 for the correction", "known_error": "Hydrogen's levels were 0.07 eV from measured ones on average in eight semiconductors; formation energies were 0.5 eV off for Schottky and Frenkel pairs, nearly all in halides, and a like calculation of neutral oxygen vacancies was 0.8 eV off."}, "notes": ["Charges from +1 to −1 were calculated, in a supercell of 48 atoms whose images lie 9.6 Å apart. There, at one mean-value k-point, away from Γ, VASP relaxed ten defect structures with PBEsol, and then, with r²SCAN, the best at each charge that the defect held. A relaxation stops, often at its first step in the second functional, once it is predicted to gain under 4 meV more in the first or 8 meV in the second, and that gain is counted. One that runs out of steps may have up to 50 meV left. The size correction (after Kumagai and Oba) uses a static permittivity of 7.4 to 10.5 by axis.", "Only its likeliest places were calculated, so a lower one may have been missed. Only the nearest neighbours are listed, so longer bonds may be left out.", "The remaining notes are on the crystal's structure and ground state.", "The gap of an oxide of Zn, Cd, In or tetravalent Sn in r²SCAN is often half the real one."], "caution": "Some of these results are doubtful; see the notes after them.", "values": {"host_band_gap_eV": 1.92, "stable_charges": [1, 0], "transition_levels": [{"charges": "+1/0", "above_valence_band_eV": 1.85, "below_conduction_band_eV": 0.06, "kind": "shallow donor"}], "formation_energy_with_fermi_level_at_valence_band_top_eV": {"+1": -0.53, "0": 1.32}, "formation_energy_with_fermi_level_in_mid_gap_eV": 0.43, "growth_for_these_energies": {"chemical_potentials_from_elements_at_0_K_eV": {"H": -1.19}, "in_equilibrium_with": ["elemental Hg", "solid CdO from the Materials Project", "solid Cd(OH)₂ from the Materials Project"]}}, "structure": {"cell": {"a": 3.49, "c": 18.682}, "sites": [["Hg", "3a", 0, 0, 0], ["Cd", "3b", 0, 0, 0.5], ["O", "6c", 0, 0, 0.1057]], "relaxed_in": "r²SCAN", "starting_structure": "a calculated one from the Materials Project"}, "ground_state": {"method": "r²SCAN", "program": "our DFT code", "energy_above_hull_meV_per_atom": 0, "magnetic_order": "none"}, "notes_on_the_results": {"notes": ["Aligned by the mean electrostatic potential, HSE06's valence-band top lies 0.70 eV below r²SCAN's, and its conduction-band bottom 0.35 eV above r²SCAN's, whose gap is 0.87 eV with the supercell's settings. These values leave out spin–orbit coupling, which widens the ground state's gap by 0.04 eV. Unless it is said below, a deep level stays put while those edges move, so its depth changes by that edge's shift.", "The level (+1/0) is shallow: no deeper state of its electron was found by a search that began in PBEsol, and a hydrogen-like model with a calculated band mass of 0.33 free-electron masses binds it by roughly 0.065 eV.", "At a charge of +1, it has 1 O at 0.99 Å.", "By these energies the crystal can't form from O₂ at 1000 K and 1 bar (−1.10 eV for O), so the growth that needs the least of that gas is taken, whether or not it is the best. From H₂ gas at 1000 K and 1 bar, whatever else that would form, H⁺ costs −1.01 eV with the Fermi level at the valence-band top.", "With the Fermi level at the valence-band top, the formation energy is 4.73 eV at a charge of −1. By these runs that charge is never stable, and in a larger cell the defect may not keep it.", "Steam and hydrogen's other gaseous compounds are counted only as solids at 0 K, so in a crystal that hydrogen reduces easily the true formation energy is higher. With the Fermi level less than 0.53 eV above the valence-band top its energy is below zero, so it would form until it had pushed the Fermi level back."]}, "run_times": {"this_property": ["Our DFT code, HSE06 single point (4 atoms, 256 k-points): 15 s on 16 vCPUs (AMD EPYC).", "Our DFT code, r²SCAN single point with band energies (4 atoms, 432 k-points, bands at 4 k-points): 5 s on 4 vCPUs (AMD EPYC).", "Our DFT code, r²SCAN DFPT Γ-point phonons, permittivity and Born charges with their ground state (4 atoms, 432 k-points, 1,372-point k-mesh for the density and further k-points of its own for the field's response): 41 s on 16 vCPUs (AMD EPYC).", "pydefect, finite-size charge corrections, 10 runs: 2 to 3 s each on 4 vCPUs, summing to 22 s.", "Its runs, timed or not, include those on the perfect crystal, and any on an element, but not those behind its hull of competing phases."]}}